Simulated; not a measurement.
{"formula": "NaTlPdF6", "space_group": "P4_2nm", "property": "refractive index and optical absorption", "method": {"name": "r²SCAN by independent particles, moved to HSE06's gap, without excitons, local fields, phonons or spin–orbit coupling", "program": "dft", "known_error": "We have no test on magnets, and in our tests on 54 other crystals with direct gaps over 1.2 eV, it missed the refractive index measured below the gap by 3% on average."}, "notes": ["In a magnet one shift for all transitions is crude, and those within an ion's own shell, which colour many such crystals, are missing. With Tl, spin–orbit coupling could lower the edge by anything from almost nothing to about 1.2 eV, and no value from this spectrum is corrected for that. If p, d or f levels of Tl form a band edge, spin–orbit coupling mixes them, which can brighten a weak or forbidden transition, though not one that parity forbids.", "Spin–orbit coupling, which is left out, may change the gap and this spectrum.", "The onsets share the error of HSE06's gap. In our one test on a magnet of a 4d or 5d metal HSE06's gap was about 2 eV wider than the measured one, and in 44 magnetic insulators of 3d metals it missed by 0.7 eV on average.", "The remaining notes are on the crystal's structure and ground state.", "r²SCAN can choose the wrong magnetic order, or give one to a crystal that really has none."], "caution": "Some of these results are doubtful; see the notes after them.", "structure": {"cell": {"a": 5.066, "c": 10.329}, "sites": [["Na", "2a", 0, 0, 0], ["Tl", "2a", 0, 0, 0.3332], ["Pd", "2a", 0, 0, 0.6669], ["F", "4c", 0.1877, 0.1877, 0.5004], ["F", "4c", 0.1964, 0.1964, 0.8279], ["F", "4c", 0.198, 0.198, 0.1727]], "relaxed_in": "r²SCAN", "starting_structure": "a calculated one from the Alexandria database"}, "values": {"refractive_index_at_long_wavelengths": 1.63, "electronic_permittivity": 2.67, "refractive_index_at_589_nm": 1.68, "refractive_index_at_589_nm_by_polarisation": {"across c": 1.67, "along c": 1.69}, "birefringence_at_long_wavelengths": 0.031, "birefringence_at_589_nm": 0.025, "abbe_number": 18, "onset_of_direct_absorption_at_1_per_μm_eV": 3.51, "onset_above_band_gap_eV": 0.23, "onset_of_direct_absorption_at_10_per_μm_eV": 3.6, "direct_absorption_at_589_nm_per_μm": 0, "efficiency_of_an_ideal_solar_cell_0.5_μm_thick_by_direct_absorption_percent": 1.4}, "ground_state": {"method": "r²SCAN", "program": "dft", "energy_above_hull_meV_per_atom": 19, "magnetic_order": "antiferromagnetic"}, "notes_on_the_results": {"notes": ["Every transition is moved up by 1.43 eV, which makes the least direct gap 3.27 eV, as in HSE06. That is also its band gap.", "The transition across r²SCAN's least direct gap is forbidden or nearly so: its Kane energy 2|p|²/m is under 0.01 eV. The first transition at that point whose mean Kane energy is 1 eV or more lies 2.67 eV higher.", "The polarisations' onsets lie close together: their spread, from where one reaches 1 per μm to where all do, is 0.05 eV.", "Up to 10 eV, the mean ε₂, smoothed by 0.1 eV, has peaks of 1.4 at 3.7 eV, 0.90 at 4.7 eV and 2.8 at 7.0 eV.", "The order of its spins splits polarisations that the given structure makes alike, so the spread of the onsets is unsure, and the birefringence may owe something to that order.", "The remaining notes are on the crystal's structure and ground state.", "Without a U, the gap in r²SCAN of a compound with moments on an open d shell can be several times too narrow."]}, "run_times": {"this_property": ["HSE06 single point with band energies (36 atoms, 12 k-points, bands at 5 k-points, spin-polarised): 3.3 min on 16 vCPUs (Intel Xeon).", "r²SCAN single point with independent-particle optics (36 atoms, 72 k-points, 296 bands, k·p interpolation between the k-points, spin-polarised): 2.1 min on 16 vCPUs (AMD EPYC).", "r²SCAN single point with independent-particle optics (36 atoms, 72 k-points, 1 k-point for the optics, 72 empty bands, spin-polarised): 98 s on 16 vCPUs (AMD EPYC).", "Together these used 1.9 vCPU-hours."]}}